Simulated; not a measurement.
{"formula": "CuInS2", "space_group": "I-42d", "property": "Seebeck coefficient against doping and temperature", "of": {"carriers": "holes"}, "method": {"name": "Boltzmann equation at a constant relaxation time, on HSE06's bands with spin–orbit coupling, as our own script fitted them to its levels and r²SCAN's", "program": "The DFT code and BoltzTraP2 26.3.1", "known_error": "In our tests on 16 doped crystals with gaps under 1 eV in r²SCAN, it missed 66 measured coefficients by 20 μV/K in the median, and nine in ten by under 70."}, "notes": ["BoltzTraP2 interpolated the bands from 187 k-points that symmetry leaves distinct, and misses further points near the edges by about 1 meV.", "Each mass is that of one parabolic band with as many holes and the same conductivity or Seebeck coefficient.", "The values without an axis are for grains of all orientations side by side.", "While one sign of carrier conducts, the coefficient depends on how the relaxation time changes with energy, and not on its length. The second set of values has scattering in proportion to the density of states, which in doped crystals missed measurements by more, nearly always falling short, and sometimes had the wrong sign.", "Doping only moves the Fermi level in the static crystal's bands, which is crude at 10²¹ per cm³. Phonon drag and polarons are left out, and whether the crystal can be so doped or so heated isn't calculated.", "The remaining notes are on the crystal's structure and ground state.", "r²SCAN puts Cu's and Ag's filled d levels too high, so such a compound's gap is typically 0.6 to 1.1 eV too narrow, and can close."], "caution": "Some of these results are doubtful; see the notes after them.", "structure": {"cell": {"a": 5.522, "c": 11.131}, "sites": [["Cu", "4a", 0, 0, 0], ["In", "4b", 0, 0, 0.5], ["S", "8d", 0.2217, 0.25, 0.125]], "relaxed_in": "r²SCAN", "starting_structure": "a measured one from the Crystallography Open Database"}, "values": {"net_doping_per_cm3": [1e+18, 1e+19, 1e+20, 1e+21], "seebeck_coefficient_microvolt_per_K": {"300 K": [599, 401, 211, 66], "600 K": [689, 491, 295, 122], "900 K": [734, 543, 346, 162]}, "seebeck_coefficient_with_scattering_by_density_of_states_microvolt_per_K": {"300 K": [519, 326, 157, 38], "600 K": [628, 430, 239, 77], "900 K": [407, 481, 288, 110]}, "seebeck_coefficient_by_axis_microvolt_per_K": {"a": {"300 K": [599, 402, 210, 66], "600 K": [688, 490, 294, 120], "900 K": [732, 541, 344, 159]}, "c": {"300 K": [598, 401, 211, 68], "600 K": [691, 493, 298, 124], "900 K": [739, 547, 350, 167]}}, "conductivity_over_relaxation_time_1e18_per_ohm_m_s": {"300 K": [0.032, 0.32, 3.3, 31], "600 K": [0.032, 0.32, 3.2, 30], "900 K": [0.03, 0.3, 3.0, 28]}, "conductivity_over_relaxation_time_by_axis_1e18_per_ohm_m_s": {"a": {"300 K": [0.032, 0.33, 3.3, 31], "600 K": [0.032, 0.32, 3.2, 30], "900 K": [0.03, 0.3, 3.0, 28]}, "c": {"300 K": [0.032, 0.32, 3.3, 32], "600 K": [0.032, 0.32, 3.2, 30], "900 K": [0.03, 0.3, 3.0, 29]}}, "undoped_seebeck_coefficient_microvolt_per_K": {"900 K": -410}, "undoped_seebeck_coefficient_with_scattering_by_density_of_states_microvolt_per_K": {"900 K": -636}, "undoped_seebeck_coefficient_by_axis_microvolt_per_K": {"a": {"900 K": -419}, "c": {"900 K": -390}}, "undoped_conductivity_over_relaxation_time_1e18_per_ohm_m_s": {"900 K": 0.005}, "undoped_conductivity_over_relaxation_time_by_axis_1e18_per_ohm_m_s": {"a": {"900 K": 0.0051}, "c": {"900 K": 0.0047}}, "undoped_carriers_of_each_sign_per_cm3": {"900 K": 2.8e+16}, "fermi_level_below_the_valence_band_top_eV": {"300 K": [-0.1, -0.04, 0.03, 0.17], "600 K": [-0.27, -0.15, -0.02, 0.15], "900 K": [-0.46, -0.28, -0.1, 0.12]}, "conductivity_mass_in_electron_masses": {"300 K": [0.87, 0.87, 0.85, 0.9], "600 K": [0.89, 0.89, 0.89, 0.94], "900 K": [0.94, 0.94, 0.95, 1.0]}, "seebeck_mass_in_electron_masses": {"300 K": [2.3, 2.3, 2.3, 2.3], "600 K": [2.3, 2.3, 2.3, 2.3], "900 K": [2.3, 2.3, 2.3, 2.3]}, "highest_power_factor_over_relaxation_time_1e10_W_per_m_K2_s": {"300 K": 17, "600 K": 45, "900 K": 73}, "doping_at_that_power_factor_per_cm3": {"300 K": 3e+20, "600 K": 7e+20, "900 K": 1e+21}, "seebeck_coefficient_at_that_power_factor_microvolt_per_K": {"300 K": 133, "600 K": 141, "900 K": 162}, "gap_of_these_bands_eV": 1.19}, "ground_state": {"method": "r²SCAN", "program": "dft", "energy_above_hull_meV_per_atom": 0, "magnetic_order": "none"}, "notes_on_the_results": {"notes": ["The bands are r²SCAN's, corrected by a fit to HSE06's own levels at 44 k-points. Near the edges the fit misses a point that is left out of it by about 4 meV, on average.", "The bands have a gap of 1.19 eV, against a gap of 0.33 eV in r²SCAN with spin–orbit coupling.", "Within 0.3 eV of their top, the valence bands have maxima at Γ (one valley) and at Γ (one valley, shared by 2 bands, 0.03 eV lower).", "At 900 K and light doping, the undoped crystal's own electrons and holes shrink the second set's values, which then hang on the gap.", "The undoped values hang on the gap, and the coefficient above all on the assumption that electrons and holes have the same relaxation time. At 900 K they hold only for a perfect crystal, since a real one's defects can outnumber so few carriers. At 300 and 600 K the gap is too wide for the sums to give them.", "The highest power factor is sought among the dopings of 10¹⁷ to 10²¹ per cm³ that give the coefficient the carriers' own sign, and leave the Fermi level within 0.5 eV of the gap. At 900 K it is still rising at one of those limits."]}, "run_times": {"this_property": ["r²SCAN+SOC single point with band energies, 6 runs (8 atoms, 147 k-points): from 10 s (bands at 12 k-points) to 21 s (bands at 72 k-points) on 16 vCPUs (AMD EPYC), summing to 96 s.", "r²SCAN+SOC single point with band energies (8 atoms, 147 k-points, bands at 2 k-points): 20 s on 4 vCPUs (AMD EPYC).", "Gaussian-process model of a hybrid's correction to the bands, 3 runs: 2 s each on 4 vCPUs (AMD EPYC), summing to 6 s.", "HSE06+SOC single point with band energies, 2 runs (8 atoms, 3×3×3 k-mesh, light settings): 1.9 min (bands at 17 k-points) and 2.4 min (bands at 21 k-points) on 16 vCPUs (AMD EPYC).", "BoltzTraP2, band interpolation and Boltzmann transport (8 atoms, 10 bands, 187 irreducible k-points): 8 s on 4 vCPUs (AMD EPYC).", "BoltzTraP2, band interpolation and search for valleys (8 atoms, 10 bands, 187 irreducible k-points): 8 s on 4 vCPUs (AMD EPYC).", "Together these used 97 vCPU-minutes."]}}